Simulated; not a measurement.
{"formula": "K2TlAgF6", "space_group": "P2_1/c", "property": "relaxed structure and formation energy", "method": {"name": "r²SCAN", "program": "our DFT code", "known_error": "On oxides and halides in our tests, it missed measured formation enthalpies by 0.07 eV per atom and volumes by 1% on average. Its competing phases and elements may have used any of our builds. Put on one zero, their energies agreed within 0.13 meV per atom in nine of ten, but about one magnetic run in fifty ended in another state."}, "notes": ["A learned potential took the relaxation's first steps, and DFT finished it. No distortion of lower symmetry was looked for, except any that an order of spins or orbitals brings, so the crystal may be unstable against one.", "The values with spin–orbit coupling rest on a further run, with no atom moved. All the others leave it out. In our tests on six compounds, our DFT code and VASP differed by 0.01 eV per atom on average in the coupling's effect on the formation energy.", "The hull is built from a list of measured and predicted phases of these elements, in the same method. Most of those were relaxed by a learned potential and then loosely by DFT, which in a few left the potential's cell as it was.", "In our tests the cohesive energies of 22 transition metals missed by 0.4 eV per atom on average, and a compound carries its elements' errors in proportion.", "Without spin–orbit coupling, which lowers free atoms of Tl, Pb, Bi and Po, the cohesive energy is too high.", "A label such as F1 counts that element's sites, in the structure's order.", "The formation energy is relative to bcc K, hcp Tl, fcc Ag and F₂ molecules.", "r²SCAN puts Cu's and Ag's filled d levels too high, so such a compound's gap is typically 1 to 2 eV too narrow, and can close."], "caution": "Some of these results are doubtful; see the notes after them.", "values": {"formation_energy_eV_per_atom": -2.285, "energy_above_hull_meV_per_atom": 24, "cohesive_energy_eV_per_atom": 3.48, "band_gap_eV": 1.26, "gap_is_direct": true, "least_direct_gap_eV": 1.26, "density_g_per_cm3": 4.88, "volume_Å3_per_atom": 17.16, "magnetic_order": "none", "formation_energy_with_spin_orbit_eV_per_atom": -2.271, "band_gap_with_spin_orbit_eV": 1.21, "least_direct_gap_with_spin_orbit_eV": 1.21, "dimensions_of_bonding": 3, "is_polar": false, "nearest_neighbours_Å": {"Tl–F": 2.18, "Ag–F": 2.39, "K–F": 2.64}, "neighbours": {"K": "8 F at 2.64 to 3.18 Å [1 more F at 3.64 Å]", "Tl": "6 F at 2.18 Å [TlF₆ octahedron]", "Ag": "6 F (2 at 2.39, 2 at 2.41 and 2 at 2.44 Å) [AgF₆ octahedron, angles 85 to 95°]", "F1": "1 Tl at 2.18 Å, 1 Ag at 2.39 Å and 2 K at 2.64 and 2.68 Å", "F2": "1 Tl at 2.18 Å, 1 Ag at 2.44 Å and 3 K (1 at 2.66, 1 at 2.86 and 1 at 3.18 Å)", "F3": "1 Tl at 2.18 Å, 1 Ag at 2.41 Å and 3 K (1 at 2.67, 1 at 2.91 and 1 at 3.04 Å)"}, "shortest_distances_of_other_pairs_Å": {"K–Ag": 3.57, "K–Tl": 3.6}, "lowest_mixture_of_other_formulas": [{"formula": "K2TlF5", "space_group": "Pnma", "share_of_atoms": 0.8, "formation_energy_eV_per_atom": -2.596, "structure_is_from": "Alexandria"}, {"formula": "AgF", "space_group": "P6_3/mmc", "share_of_atoms": 0.2, "formation_energy_eV_per_atom": -1.159, "structure_is_from": "our own calculations"}], "energy_above_that_mixture_meV_per_atom": 24}, "structure": {"cell": {"a": 6.149, "b": 6.4, "c": 10.584, "beta": 124.52}, "sites": [["K", "4e", 0.2699, 0.0556, 0.752], ["Tl", "2a", 0, 0, 0], ["Ag", "2d", 0.5, 0, 0.5], ["F", "4e", 0.1376, 0.0418, 0.2386], ["F", "4e", 0.2447, 0.7218, 0.0576], ["F", "4e", 0.3317, 0.1911, 0.0465]], "relaxed_in": "r²SCAN", "before_relaxation": {"source": "a calculated one from the Alexandria database", "space_group": "P2_1/c", "cell": {"a": 6.279, "b": 6.495, "c": 10.826, "beta": 124.86}, "sites": [["K", "4e", 0.2667, 0.0517, 0.7519], ["Tl", "2a", 0, 0, 0], ["Ag", "2d", 0.5, 0, 0.5], ["F", "4e", 0.1394, 0.0422, 0.2384], ["F", "4e", 0.2438, 0.7215, 0.0572], ["F", "4e", 0.3308, 0.1912, 0.0463]]}}, "notes_on_the_results": {"notes": ["Through its 6 F, Tl shares corners with 6 Ag. Through its 6 F, Ag shares corners with 6 Tl. That count leaves out K.", "The AgF in the mixture lies 20 meV per atom below a measured form, which is in space group Fm-3m (COD 9008598).", "Learned potentials relaxed some other structures of this formula and put them higher, and DFT didn't calculate them, so one may still be lower. The nearest is in space group Fm-3m, and is estimated to lie about 45 meV per atom higher.", "The relaxed crystal is itself among the listed phases, one from Alexandria.", "No moments survive from a start with parallel spins.", "The band gap is direct, at Γ."]}, "run_times": {"relaxation_and_ground_state": ["The learned potential PET-MAD, first guess at the structure, which DFT may not use (20 atoms): 12 s on 4 vCPUs (AMD EPYC).", "Our DFT code, r²SCAN single point, 2 runs (20 atoms): 8 s (24 k-points) and 27 s (36 k-points, spin-polarised) on 4 vCPUs (Intel Xeon).", "Our DFT code, r²SCAN single point (20 atoms, 120 k-points): 9 s on 16 vCPUs (Intel Xeon).", "Our DFT code, r²SCAN relaxation (20 atoms, 36 k-points, 4 steps): 5 s on 16 vCPUs (AMD EPYC).", "Our DFT code, r²SCAN single point with band energies, 2 runs (20 atoms, 36 k-points): 13 s (bands at 40 k-points) and 24 s (bands at 84 k-points) on 16 vCPUs (Intel Xeon).", "Our DFT code, r²SCAN+SOC single point with band energies (20 atoms, 24 k-points, bands at 13 k-points): 25 s on 16 vCPUs (Intel Xeon).", "Together these used 23 vCPU-minutes."]}}